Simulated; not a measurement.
{"formula": "TlAlF4", "space_group": "P4/mmm", "property": "Bader charges", "method": {"name": "r²SCAN, with Bader's analysis of the density", "program": "our DFT code", "known_error": "In our tests on over 100 crystals, our DFT code's and VASP's mean charges of an element differed by 0.01 e in the median, and by about 0.3 e at most, in perchlorates, where our DFT code's match a calculation with all the electrons."}, "notes": ["A Bader charge is not an oxidation state: in a salt it's usually smaller, and in an alloy it also counts how the atoms share the space.", "Our own script averages the atoms' charges, and gives any maximum of the density on a bond between two like atoms of a non-metal or metalloid to those atoms.", "The values leave out spin–orbit coupling.", "The remaining notes are on the crystal's structure and ground state.", "A real form can lie above another if it is made at high pressure or temperature. DFT can also misrank two forms, as r²SCAN puts rutile above anatase, and hcp Co above bcc.", "Without spin–orbit coupling, the gap in r²SCAN of a halide of Tl or Pb is typically about 10% too narrow.", "With spin–orbit coupling a gap in r²SCAN is usually too narrow, so it needn't be nearer the real one than the gap without."], "structure": {"cell": {"a": 3.645, "c": 6.317}, "sites": [["Tl", "1a", 0, 0, 0], ["Al", "1d", 0.5, 0.5, 0.5], ["F", "2e", 0, 0.5, 0.5], ["F", "2h", 0.5, 0.5, 0.2195]], "relaxed_in": "r²SCAN", "starting_structure": "a calculated one from the Materials Project"}, "values": {"mean_charges_e": {"Tl": 0.9, "Al": 2.65, "F": -0.89}, "mean_basin_volumes_Å3": {"Tl": 27.1, "Al": 3.0, "F": 13.5}}, "ground_state": {"method": "r²SCAN", "program": "our DFT code", "energy_above_hull_meV_per_atom": 7, "magnetic_order": "none"}, "notes_on_the_results": {"notes": ["The remaining notes are on the crystal's structure and ground state.", "The crystal lies 7 meV per atom above another structure of this formula, one from the Materials Project in space group C2/c."]}, "run_times": {"this_property": ["Our DFT code, r²SCAN single point with Bader charges (6 atoms, 400 k-points): 5 s on 4 vCPUs (AMD EPYC)."]}}